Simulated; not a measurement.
{"material": "LaRh₂ on ZnO(10-10)", "family": "contacts to zinc oxide and gallium oxide", "design": {"semiconductor": "ZnO", "face": "(10-10)", "contact": "LaRh2"}, "name": "LaRh₂ on ZnO(10-10)", "semiconductor": "ZnO", "semiconductor_face": "(10-10)", "contact": "LaRh2", "contact_structure": "relaxed from COD 1539384", "contact_space_group": "Fd-3m", "spin": "none, so any magnetic order is left out", "terminating_element": null, "segregated_element": null, "method": "Periodic cells of alternating semiconductor and contact, each with two interfaces and its own orientation of the contact, which takes the strain. The learned potential PET-MAD chose each cell's endings and arrangement. Our DFT code then relaxed all but the semiconductor's middle in r²SCAN (PAW, 480 eV). A barrier joins r²SCAN's Fermi level to the bulk's HSE06 band edges through the electrostatic potential in that middle, with spin–orbit coupling in the valence edge. It and the interface energy are means of the cell's two interfaces. The interface energy is against the bulk semiconductor and the strained contact, whose strain energy is the learned potential's, at the chemical potentials given, which are in the middle of any range that is left free, and against the pure element for any added atoms. That with no reservoir has each cell at the potentials that favour it least, of those that the two crystals allow. A relaxation has settled once its forces are under 0.12 eV/Å and the next step promises under 0.03 eV, or once they are under 0.35 eV/Å and two steps have gained under 0.03 eV.", "check_against_measurements": {"summary": "This method failed its comparison with measurements on such contacts. Against published electron barriers of 28 contacts on ZnO and β-Ga₂O₃, it was 0.57 eV off (root mean square), and 0.28 eV too low on average. The difference between two contacts was 0.75 eV off, which is worse than the 0.25 eV of predicting none, as it makes barriers vary with the metal far more than measured ones do. Compounds and interface energies are unchecked. That comparison came before the search was made to favour stoichiometric faces, and a rerun of most of its cases was still worse than predicting none. The calculated gaps of ZnO and β-Ga₂O₃ are only 2.50 and 4.19 eV, against a measured 3.35 (as quoted in Allen's thesis, University of Canterbury, 2008) and 4.88 (as quoted by Mock et al., Physical Review B 96, 245205, 2017), so hole barriers are probably too low. So these values are this method's, and aren't known to be a real contact's.", "properties": {}}, "notes": ["every interface is clean and at 0 K; the search lets the outer 3 to 4 Å of each crystal mix, which for a reactive metal can take up most or all of the contact, as that may be only 11 Å thick", "the search is short and can miss the lowest arrangement, and the barriers have no image lowering or band bending", "the k-mesh is shifted to leave out the zone's centre, so states at a band's very edge aren't sampled; a negative barrier means that the Fermi level lies in the band, and its size is rough", "VASP supplied the band edges' small steps from the k-mesh to the true extrema, and the spin–orbit shift", "in choosing the cells, any more or less O than a stoichiometric face has was priced at whichever end of the semiconductor's range of chemical potentials favours it least"], "caution": "Some of these results are doubtful; see the notes after them.", "electron_barrier_eV": -0.41, "hole_barrier_eV": 2.91, "hse06_band_gap_eV": 2.5, "interface_energy_J_per_m2": -1.46, "interface_energy_with_no_reservoir_J_per_m2": 0.01, "values_are": "means over the cells", "cells_without_a_result": 0, "barrier_standard_error_eV": 0.42, "barrier_standard_error_is": "from the difference between a cell's two interfaces", "chemical_potentials_against_the_elements_eV": {"Zn": -1.64, "O": -1.64, "La": -1.1, "Rh": -0.55}, "cells": [{"contact_face": "(111)", "contact_strains_percent": [3.7, -3.4], "area_angstrom2": 50.8, "formula": "La18O49Rh25Zn47", "electron_barrier_eV": -0.41, "hole_barrier_eV": 2.91, "interface_energy_J_per_m2": -1.46, "rough_electron_barriers_at_the_semiconductors_upper_and_lower_faces_from_the_field_in_its_middle_eV": [0.01, -0.84], "k_mesh": [6, 4, 1], "largest_force_eV_per_angstrom": 0.113, "relaxation_settled": true, "thickest_mixed_layer_angstrom": 3.7, "contact_atoms": 43, "contact_atoms_over_3.6_angstrom_from_the_semiconductors": 22, "structure_from_the_learned_potential": {"lattice_angstrom": [[0.0, 5.226, 0.0], [-9.716, 0.0, 0.0], [1.704, 1.546, 40.415]], "species": ["Rh", "Rh", "Rh", "Rh", "Rh", "Rh", "Rh", "La", "Zn", "Zn", "La", "La", "O", "O", "O", "La", "La", "Zn", "O", "Zn", "O", "Zn", "O", "O", "O", "O", "Zn", "Zn", "Zn", "Zn", "O", "Zn", "O", "Zn", "O", "Zn", "O", "Zn", "O", "Zn", "O", "Zn", "O", "Zn", "O", "Zn", "O", "Zn", "O", "Zn", "O", "Zn", "O", "Zn", "O", "Zn", "O", "Zn", "O", "Zn", "O", "Zn", "O", "Zn", "O", "Zn", "O", "Zn", "O", "Zn", "O", "Zn", "O", "Zn", "O", "Zn", "O", "Zn", "Zn", "Zn", "O", "O", "O", "O", "O", "Zn", "O", "Zn", "Zn", "Zn", "Zn", "Zn", "O", "O", "O", "O", "Zn", "O", "Zn", "O", "Zn", "O", "La", "O", "La", "Zn", "Zn", "O", "La", "O", "Rh", "Rh", "Zn", "La", "La", "Rh", "Rh", "Rh", "Rh", "Rh", "Rh", "La", "La", "Rh", "Rh", "La", "La", "Rh", "Rh", "Rh", "Rh", "Rh", "Rh", "La", "La", "Rh", "Rh", "La", "La"], "cartesian_positions_angstrom": [[-3.429, 3.886, -14.045], [-8.395, 1.226, -13.828], [-3.454, 1.241, -13.891], [-6.031, 5.176, -13.792], [-8.403, 3.915, -13.811], [-1.09, 2.565, -13.64], [-6.156, 2.576, -11.99], [-1.07, 5.106, -12.192], [-3.079, 2.681, -11.89], [-8.843, 2.547, -11.776], [-4.553, 5.219, -11.53], [-7.815, 5.148, -10.684], [-0.195, 0.156, -9.571], [-3.256, 0.833, -9.447], [-6.035, 5.343, -9.313], [-5.192, 2.38, -9.269], [-1.344, 2.173, -9.305], [-3.253, 5.16, -7.664], [-3.237, 3.162, -7.631], [-9.709, 5.026, -7.555], [-0.084, 3.063, -7.481], [-6.445, 5.058, -7.367], [-6.418, 3.08, -7.371], [-1.618, 0.599, -6.686], [-8.12, 0.5, -6.624], [-4.797, 0.596, -6.577], [-8.127, 2.494, -6.56], [-1.699, 2.578, -6.396], [-4.754, 2.562, -6.364], [-4.856, 0.031, -4.643], [-4.847, 3.286, -4.621], [-1.618, 0.049, -4.697], [-1.629, 3.292, -4.648], [-8.102, -0.029, -4.658], [-8.102, 3.21, -4.723], [-6.478, 2.62, -3.74], [-6.478, 0.64, -3.74], [-3.239, 2.62, -3.74], [-3.239, 0.64, -3.74], [0.0, 2.62, -3.74], [0.0, 0.64, -3.74], [-3.239, 0.008, -1.87], [-3.239, 3.253, -1.87], [0.0, 0.008, -1.87], [0.0, 3.253, -1.87], [-6.478, 0.008, -1.87], [-6.478, 3.253, -1.87], [-4.858, 2.62, -0.935], [-4.858, 0.64, -0.935], [-1.619, 2.62, -0.935], [-1.619, 0.64, -0.935], [-8.097, 2.62, -0.935], [-8.097, 0.64, -0.935], [-1.619, 0.008, 0.935], [-1.619, 3.253, 0.935], [-8.097, 0.008, 0.935], [-8.097, 3.253, 0.935], [-4.858, 0.008, 0.935], [-4.858, 3.253, 0.935], [-3.239, 2.62, 1.87], [-3.239, 0.64, 1.87], [0.0, 2.62, 1.87], [0.0, 0.64, 1.87], [-6.478, 2.62, 1.87], [-6.478, 0.64, 1.87], [0.0, 0.008, 3.74], [0.0, 3.253, 3.74], [-6.478, 0.008, 3.74], [-6.478, 3.253, 3.74], [-3.239, 0.008, 3.74], [-3.239, 3.253, 3.74], [-1.615, 2.616, 4.665], [-1.617, 0.634, 4.684], [-8.096, 2.621, 4.667], [-8.101, 0.639, 4.678], [-4.863, 2.632, 4.66], [-4.858, 0.658, 4.637], [-4.863, 5.217, 6.451], [-8.137, 5.214, 6.518], [-1.585, 5.2, 6.524], [-8.103, 3.235, 6.566], [-1.586, 3.217, 6.571], [-4.879, 3.246, 6.562], [-6.472, 0.657, 7.382], [-3.251, 0.629, 7.389], [-3.237, 2.608, 7.428], [-0.004, 0.571, 7.542], [-6.498, 2.634, 7.507], [-9.689, 2.555, 7.506], [-6.412, 5.19, 9.141], [-3.314, 5.176, 9.169], [-9.716, 5.093, 9.395], [-3.249, 3.197, 9.345], [-9.637, 3.102, 9.43], [-6.517, 3.223, 9.449], [-8.018, 0.482, 10.222], [-1.601, 2.447, 10.186], [-1.704, 0.466, 10.236], [-4.859, 2.535, 10.288], [-4.874, 0.565, 10.346], [-8.109, 2.448, 10.544], [-4.825, 3.546, 12.026], [-6.83, 4.9, 12.062], [-1.739, 2.956, 12.069], [-2.897, 4.909, 12.17], [-7.273, 2.175, 13.659], [-4.832, 2.51, 13.595], [-8.409, 0.388, 13.657], [-0.438, 2.238, 13.722], [-1.906, 0.5, 14.11], [-1.467, 4.108, 15.47], [-5.787, 1.582, 15.586], [-4.822, 4.19, 15.701], [-8.039, 4.666, 15.77], [-2.936, 1.498, 16.039], [-0.466, 2.814, 17.539], [-7.779, 1.606, 17.642], [-5.385, 0.252, 17.856], [-2.939, 4.143, 17.757], [-0.524, 0.214, 17.77], [-5.411, 2.877, 17.877], [-7.76, 4.118, 19.246], [-2.89, 1.546, 19.387], [-4.431, 4.157, 20.004], [-9.312, 1.505, 19.914], [-6.072, 1.521, 20.558], [-1.165, 4.136, 20.49], [-3.586, 2.856, 22.188], [-8.442, 0.217, 22.156], [-3.574, 0.226, 22.197], [-8.432, 2.841, 22.154], [-6.011, 4.141, 22.235], [-1.156, 1.536, 22.136], [-5.88, 1.522, 23.85], [-1.168, 4.151, 23.816], [-2.723, 1.559, 24.358], [-7.585, 4.142, 24.434], [-4.281, 4.128, 25.356], [-9.09, 1.543, 24.866]]}, "structure_relaxed_in_r2scan": {"lattice_angstrom": [[0.0, 5.226, 0.0], [-9.716, 0.0, 0.0], [1.702, 1.543, 40.484]], "species": ["Rh", "Rh", "Rh", "Rh", "Rh", "Rh", "Rh", "La", "Zn", "Zn", "La", "La", "O", "O", "O", "La", "La", "Zn", "O", "Zn", "O", "Zn", "O", "O", "O", "O", "Zn", "Zn", "Zn", "Zn", "O", "Zn", "O", "Zn", "O", "Zn", "O", "Zn", "O", "Zn", "O", "Zn", "O", "Zn", "O", "Zn", "O", "Zn", "O", "Zn", "O", "Zn", "O", "Zn", "O", "Zn", "O", "Zn", "O", "Zn", "O", "Zn", "O", "Zn", "O", "Zn", "O", "Zn", "O", "Zn", "O", "Zn", "O", "Zn", "O", "Zn", "O", "Zn", "Zn", "Zn", "O", "O", "O", "O", "O", "Zn", "O", "Zn", "Zn", "Zn", "Zn", "Zn", "O", "O", "O", "O", "Zn", "O", "Zn", "O", "Zn", "O", "La", "O", "La", "Zn", "Zn", "O", "La", "O", "Rh", "Rh", "Zn", "La", "La", "Rh", "Rh", "Rh", "Rh", "Rh", "Rh", "La", "La", "Rh", "Rh", "La", "La", "Rh", "Rh", "Rh", "Rh", "Rh", "Rh", "La", "La", "Rh", "Rh", "La", "La"], "cartesian_positions_angstrom": [[-3.424, 3.884, -14.107], [-8.38, 1.243, -13.866], [-3.413, 1.253, -14.0], [-5.98, 5.183, -13.884], [-8.388, 3.909, -13.853], [-1.065, 2.568, -13.814], [-6.238, 2.59, -11.945], [-1.032, 5.097, -12.334], [-3.03, 2.666, -11.979], [-8.901, 2.549, -11.846], [-4.513, 5.214, -11.534], [-7.821, 5.168, -10.672], [-0.174, 0.176, -9.544], [-3.265, 0.848, -9.43], [-6.056, 5.349, -9.305], [-5.19, 2.405, -9.273], [-1.352, 2.182, -9.304], [-3.254, 5.173, -7.662], [-3.243, 3.187, -7.602], [-9.72, 5.031, -7.557], [-0.092, 3.074, -7.468], [-6.44, 5.061, -7.371], [-6.424, 3.086, -7.37], [-1.624, 0.605, -6.673], [-8.121, 0.501, -6.628], [-4.8, 0.598, -6.568], [-8.133, 2.497, -6.57], [-1.703, 2.586, -6.392], [-4.762, 2.566, -6.367], [-4.853, 0.029, -4.651], [-4.848, 3.285, -4.618], [-1.619, 0.049, -4.707], [-1.63, 3.294, -4.639], [-8.103, -0.029, -4.673], [-8.103, 3.211, -4.72], [-6.478, 2.62, -3.74], [-6.478, 0.64, -3.74], [-3.239, 2.62, -3.74], [-3.239, 0.64, -3.74], [0.0, 2.62, -3.74], [0.0, 0.64, -3.74], [-3.239, 0.008, -1.87], [-3.239, 3.253, -1.87], [0.0, 0.008, -1.87], [0.0, 3.253, -1.87], [-6.478, 0.008, -1.87], [-6.478, 3.253, -1.87], [-4.858, 2.62, -0.935], [-4.858, 0.64, -0.935], [-1.619, 2.62, -0.935], [-1.619, 0.64, -0.935], [-8.097, 2.62, -0.935], [-8.097, 0.64, -0.935], [-1.619, 0.008, 0.935], [-1.619, 3.253, 0.935], [-8.097, 0.008, 0.935], [-8.097, 3.253, 0.935], [-4.858, 0.008, 0.935], [-4.858, 3.253, 0.935], [-3.239, 2.62, 1.87], [-3.239, 0.64, 1.87], [0.0, 2.62, 1.87], [0.0, 0.64, 1.87], [-6.478, 2.62, 1.87], [-6.478, 0.64, 1.87], [0.0, 0.008, 3.74], [0.0, 3.253, 3.74], [-6.478, 0.008, 3.74], [-6.478, 3.253, 3.74], [-3.239, 0.008, 3.74], [-3.239, 3.253, 3.74], [-1.615, 2.615, 4.67], [-1.616, 0.633, 4.684], [-8.097, 2.619, 4.67], [-8.101, 0.638, 4.679], [-4.862, 2.628, 4.66], [-4.858, 0.656, 4.632], [-4.861, 5.215, 6.451], [-8.137, 5.21, 6.526], [-1.58, 5.2, 6.532], [-8.105, 3.232, 6.559], [-1.587, 3.218, 6.565], [-4.878, 3.246, 6.551], [-6.469, 0.654, 7.378], [-3.251, 0.628, 7.388], [-3.239, 2.607, 7.43], [0.0, 0.571, 7.545], [-6.497, 2.632, 7.508], [-9.691, 2.556, 7.518], [-6.402, 5.196, 9.147], [-3.317, 5.181, 9.175], [-9.714, 5.098, 9.419], [-3.254, 3.202, 9.325], [-9.653, 3.111, 9.42], [-6.507, 3.227, 9.423], [-8.006, 0.487, 10.229], [-1.613, 2.464, 10.198], [-1.707, 0.482, 10.237], [-4.858, 2.553, 10.297], [-4.867, 0.585, 10.343], [-8.106, 2.458, 10.522], [-4.816, 3.545, 12.019], [-6.831, 4.899, 12.077], [-1.771, 2.982, 12.061], [-2.906, 4.955, 12.187], [-7.247, 2.126, 13.746], [-4.834, 2.568, 13.641], [-8.407, 0.415, 13.681], [-0.461, 2.295, 13.735], [-1.93, 0.555, 14.116], [-1.417, 4.112, 15.487], [-5.755, 1.557, 15.617], [-4.876, 4.165, 15.734], [-8.101, 4.686, 15.8], [-2.918, 1.458, 16.097], [-0.504, 2.806, 17.629], [-7.796, 1.573, 17.618], [-5.372, 0.233, 17.876], [-2.956, 4.121, 17.754], [-0.531, 0.198, 17.776], [-5.442, 2.862, 17.903], [-7.745, 4.114, 19.265], [-2.878, 1.538, 19.443], [-4.404, 4.139, 20.016], [-9.304, 1.526, 19.909], [-6.074, 1.511, 20.568], [-1.141, 4.134, 20.466], [-3.576, 2.853, 22.218], [-8.418, 0.214, 22.157], [-3.584, 0.208, 22.216], [-8.419, 2.841, 22.143], [-5.982, 4.134, 22.242], [-1.142, 1.534, 22.14], [-5.866, 1.524, 23.849], [-1.158, 4.142, 23.752], [-2.729, 1.541, 24.35], [-7.584, 4.142, 24.405], [-4.301, 4.124, 25.376], [-9.088, 1.53, 24.811]]}}], "notes_on_the_results": {"notes": ["in cell 1 one or more of the contact's atoms have at least four O neighbours, as in their oxide, which the mixed layer's thickness can miss; the barrier is that of this reacted interface", "at electron barriers under 0.37 eV the Fermi level is inside r²SCAN's own conduction band, whose electrons may hold the barrier up", "in its cell the two crystals have mixed, so the interface isn't abrupt: the barrier there is that of the mixed layer found, and not of the contact's own crystal and face, and the interface energy includes the heat of that reaction, as far as this thin cell and short search let it go", "the search could add or remove atoms at the chemical potentials given, as if from a reservoir, and the interface energy includes what that gained; had the two crystals been their only source, with pure elements left over, the same cells would give 0.01 J/m², or less if those elements reacted in turn"]}, "run_times": ["structure search with the learned potential PET-MAD (139 atoms): 751 s on 16 vCPUs (AMD EPYC).", "r²SCAN relaxation in our DFT code (139 atoms): 218 s on 16 vCPUs (AMD EPYC).", "r²SCAN single point in our DFT code (139 atoms): 1,195 s on 16 vCPUs (Intel Xeon)."]}